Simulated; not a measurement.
{"material": "amorphous Ti₀.₈La₀.₂O₁.₉ on monolayer MoS₂", "family": "amorphous insulators on monolayer channels", "design": {"channel": "MoS2", "host": "Ti", "guest": "La", "share": 0.2, "nitrogen": 0}, "what": "one periodic stack of amorphous Ti₀.₈La₀.₂O₁.₉ and monolayer MoS₂, with two interfaces", "formula": "La8Mo12Ti32H8O80S24", "method": "A stack is periodic, with one perfect trigonal prismatic sheet of 12 formula units between the two faces of a film of the insulator. The film was melted and quenched alone by the learned potential PET-MAD, with every mass set to 25 u, and four hydrogens on each face, which extra anions balance (two H₂O in an oxide). Restraints kept it within 21 Å, the anions apart, and each hydrogen on an anion near its face. That potential, with D3's dispersion, laid the sheet on the film and set the stack's height. Then r²SCAN+rVV10 relaxed its atoms for up to about eight steps at Γ, and r²SCAN at one other k-point lined up the sheet and the film's middle by the potentials at their atoms. The insulator's edges are medians over 6 cells of the glass alone, which PET-MAD quenched and r²SCAN relaxed. They are from PBE0 with 1/ε∞ of exact exchange, in one snapshot of PET-MAD's zero-point and 300 K vibrations. The sheet is cut from the 2H crystal, as r²SCAN+rVV10 relaxes that. Its edges are the free sheet's in HSE06, each moved as spin–orbit coupling moves r²SCAN's. The code is our DFT code, but for the crystal, the spin–orbit shifts and the glass's ε∞, which are VASP's.", "check_against_measurements": {"summary": "This method failed its check, against 20 barriers for holes by photoemission on MoS₂ and WS₂ of one or more layers. A change of insulator was 1.31 eV off (root mean square), where 0.5 was allowed and predicting no change gives 1.28. The values were 1.0 eV off, and the worst, one each of TiO₂ and ZnO, 2.5 eV. Three changes of channel on silica were 0.95 eV off, against 0.57. Six conduction edges by internal photoemission were from 0.4 eV too low to 1.4 eV too high. These figures are from before hydrogen was tethered to the anions in the melt. The channel's gap, which the barrier for electrons subtracts, is unchecked, as are the density, the permittivity and the bonds.", "properties": {}}, "caveats": ["The barriers rest on the dipoles of the film's faces, which the potential and the assumed amount of hydrogen set, and the standard errors leave that out. The potential feels no long-range field, and nothing keeps a film unpolarised. So a stack's barriers are for the film's middle, between faces whose own can differ by 2 eV. An insulator that is grown on a sheet may meet it quite differently, and its screening of the sheet's gap isn't included.", "A stack has a gap if r²SCAN gives it over 0.3 eV at its one k-point. The others are averaged in, and the mean is unsound if they are the majority.", "By our own rule, a cell is partly crystallised if its cations' strongest Bragg peak is over half a perfect crystal's. Glassy ones have 0.15 to 0.4 of it, and some lie between.", "The hybrid's gaps of these glasses can miss those of real films by about 2 eV either way. Silica's is 9.9 eV against a measured 8.9 (Afanas'ev and Stesmans, 2000).", "The quick quench leaves defects in some films, such as molecules of water, or silicon with under four anions."], "against_photoemission": "This very pair wasn't compared. In the check's TiO₂ on monolayer MoS₂, the barrier for holes is within 0.1 eV of one group's measured value. In the check's TiO₂ on multilayer MoS₂, the barrier for holes is 2.49 eV above one group's measured value. Those two groups' measurements conflict by about 2.5 eV, once the calculated change with thickness is allowed for. This design may miss by another amount.", "this_stack": {"electron_barrier_ev": 1.047, "hole_barrier_ev": 1.697, "r2scan_gap_at_one_k_point_ev": 2.139}, "mean_of_all_stacks": {"electron_barrier_ev": 1.113, "hole_barrier_ev": 1.63, "percent_with_a_gap": 100.0}, "partly_crystallised": false, "strongest_bragg_peak_of_the_cations": 0.188, "closest_pair_across_without_hydrogen": {"atoms": "S–O", "angstrom": 2.99}, "hydrogens_on_no_anion": 0, "oxygens_with_two_or_more_hydrogens": 1, "quench_ps": 15.0, "structure_from_learned_potential": {"lattice_angstrom": [[11.0, 0.0, 0.0], [-5.5, 9.526, 0.0], [0.0, 0.0, 25.84]], "sites_fractional": [["Mo", 0.1533, 0.6574, 0.0596], ["S", 0.8211, 0.3244, 0.9989], ["S", 0.8208, 0.3247, 0.1192], ["Mo", 0.32, 0.9909, 0.0598], ["S", 0.9877, 0.658, 0.9992], ["S", 0.9868, 0.6574, 0.1196], ["Mo", 0.1526, 0.1564, 0.0599], ["S", 0.8218, 0.8255, 0.9992], ["S", 0.8208, 0.8247, 0.1195], ["Mo", 0.3187, 0.4892, 0.0591], ["S", 0.9873, 0.1575, 0.9992], ["S", 0.9865, 0.1583, 0.1198], ["Mo", 0.4875, 0.8265, 0.0596], ["S", 0.1536, 0.4911, 0.9991], ["S", 0.1535, 0.4908, 0.1195], ["Mo", 0.4869, 0.3236, 0.0591], ["S", 0.1538, 0.9911, 0.9996], ["S", 0.1534, 0.9906, 0.1199], ["Mo", 0.6558, 0.658, 0.0589], ["S", 0.318, 0.3215, 0.9997], ["S", 0.3204, 0.3241, 0.1196], ["Mo", 0.8208, 0.9915, 0.0595], ["S", 0.4875, 0.6596, 0.0001], ["S", 0.4876, 0.6569, 0.118], ["Mo", 0.6545, 0.1579, 0.0591], ["S", 0.3193, 0.8246, 0.0], ["S", 0.32, 0.8244, 0.1199], ["Mo", 0.8211, 0.4908, 0.0591], ["S", 0.4868, 0.1566, 0.9991], ["S", 0.4879, 0.1582, 0.1194], ["Mo", 0.9876, 0.8243, 0.0595], ["S", 0.6543, 0.4906, 0.9988], ["S", 0.6545, 0.491, 0.119], ["Mo", 0.9871, 0.3242, 0.0592], ["S", 0.6549, 0.9917, 0.9993], ["S", 0.6546, 0.9925, 0.1197], ["O", 0.4862, 0.6344, 0.5304], ["Ti", 0.3708, 0.9539, 0.3568], ["O", 0.4688, 0.8554, 0.8934], ["Ti", 0.8441, 0.7555, 0.441], ["La", 0.5368, 0.4132, 0.392], ["O", 0.6181, 0.2645, 0.5456], ["Ti", 0.401, 0.8693, 0.4693], ["O", 0.0163, 0.5074, 0.2598], ["O", 0.1159, 0.2828, 0.6308], ["O", 0.5396, 0.3018, 0.8464], ["Ti", 0.2711, 0.4395, 0.3482], ["Ti", 0.9387, 0.1171, 0.8165], ["O", 0.1951, 0.5774, 0.6086], ["O", 0.3042, 0.6629, 0.4581], ["Ti", 0.6887, 0.6935, 0.6563], ["O", 0.2631, 0.965, 0.6075], ["O", 0.4946, 0.0587, 0.4815], ["Ti", 0.0166, 0.4206, 0.606], ["O", 0.7484, 0.3264, 0.435], ["O", 0.01, 0.9976, 0.8042], ["O", 0.0501, 0.2635, 0.8576], ["O", 0.3599, 0.2138, 0.5613], ["O", 0.8756, 0.813, 0.702], ["O", 0.374, 0.5265, 0.6926], ["O", 0.9738, 0.2524, 0.4504], ["Ti", 0.1826, 0.0397, 0.5582], ["O", 0.9499, 0.6189, 0.4738], ["O", 0.7873, 0.6056, 0.3972], ["Ti", 0.4624, 0.2195, 0.5015], ["O", 0.6304, 0.8063, 0.6963], ["Ti", 0.6473, 0.9556, 0.6375], ["O", 0.5484, 0.7779, 0.8033], ["Ti", 0.579, 0.9373, 0.8374], ["Ti", 0.0278, 0.5754, 0.7054], ["O", 0.2085, 0.2415, 0.7427], ["O", 0.493, 0.9809, 0.7846], ["O", 0.8002, 0.8805, 0.4147], ["Ti", 0.7029, 0.2094, 0.3704], ["O", 0.402, 0.8331, 0.6423], ["O", 0.4206, 0.4639, 0.7935], ["Ti", 0.1273, 0.2637, 0.4701], ["O", 0.7222, 0.0746, 0.4047], ["O", 0.6225, 0.0721, 0.687], ["O", 0.2829, 0.4064, 0.4198], ["O", 0.1496, 0.0024, 0.7055], ["O", 0.8386, 0.0869, 0.6457], ["O", 0.9904, 0.9382, 0.3079], ["O", 0.3894, 0.1952, 0.4287], ["Ti", 0.6084, 0.8314, 0.4027], ["La", 0.7542, 0.7772, 0.7823], ["Ti", 0.1812, 0.0726, 0.7704], ["O", 0.269, 0.7987, 0.53], ["O", 0.2585, 0.8735, 0.4289], ["Ti", 0.3748, 0.5593, 0.4702], ["Ti", 0.1103, 0.7934, 0.4917], ["La", 0.9252, 0.0921, 0.3621], ["O", 0.2433, 0.0236, 0.4953], ["O", 0.5351, 0.6439, 0.4179], ["O", 0.0882, 0.3312, 0.3276], ["O", 0.1646, 0.617, 0.7466], ["Ti", 0.6968, 0.4197, 0.7189], ["Ti", 0.8031, 0.2058, 0.7078], ["O", 0.5133, 0.7688, 0.2289], ["O", 0.0921, 0.1395, 0.5301], ["O", 0.2401, 0.416, 0.5145], ["La", 0.352, 0.466, 0.5978], ["Ti", 0.1693, 0.1801, 0.6719], ["O", 0.6937, 0.37, 0.6549], ["O", 0.0535, 0.0243, 0.62], ["O", 0.0937, 0.732, 0.6583], ["O", 0.3497, 0.2769, 0.6588], ["O", 0.3237, 0.0776, 0.8031], ["O", 0.8801, 0.5666, 0.7371], ["O", 0.6036, 0.0266, 0.5841], ["O", 0.7294, 0.2788, 0.7539], ["O", 0.6379, 0.1401, 0.8512], ["O", 0.0301, 0.8693, 0.4407], ["O", 0.7761, 0.9881, 0.8434], ["Ti", 0.5283, 0.4617, 0.8486], ["O", 0.5444, 0.4062, 0.4851], ["Ti", 0.4204, 0.4172, 0.7274], ["O", 0.817, 0.9926, 0.5413], ["O", 0.0481, 0.8341, 0.5479], ["O", 0.8476, 0.7228, 0.6157], ["La", 0.4076, 0.7508, 0.7322], ["Ti", 0.2499, 0.7814, 0.6057], ["O", 0.7938, 0.4077, 0.3448], ["Ti", 0.9644, 0.4105, 0.3195], ["Ti", 0.0018, 0.8432, 0.6539], ["O", 0.5223, 0.134, 0.3522], ["O", 0.8253, 0.2126, 0.3188], ["Ti", 0.5228, 0.173, 0.7976], ["La", 0.7408, 0.5176, 0.5554], ["O", 0.4597, 0.8682, 0.3949], ["Ti", 0.6581, 0.8009, 0.531], ["O", 0.3855, 0.3854, 0.3267], ["O", 0.628, 0.5541, 0.7174], ["O", 0.6969, 0.6059, 0.839], ["O", 0.4391, 0.4817, 0.9046], ["La", 0.4977, 0.1531, 0.6264], ["Ti", 0.8832, 0.5027, 0.4122], ["La", 0.7369, 0.1458, 0.5001], ["O", 0.5864, 0.5383, 0.6159], ["O", 0.9507, 0.3855, 0.6774], ["O", 0.9385, 0.2669, 0.5601], ["Ti", 0.2142, 0.0417, 0.4201], ["O", 0.0367, 0.5203, 0.3791], ["O", 0.3394, 0.613, 0.3193], ["O", 0.759, 0.7216, 0.5053], ["O", 0.6475, 0.7985, 0.6028], ["O", 0.8887, 0.1472, 0.7527], ["O", 0.3754, 0.8781, 0.2965], ["O", 0.1158, 0.1338, 0.4169], ["O", 0.5079, 0.2866, 0.741], ["Ti", 0.4702, 0.7781, 0.294], ["O", 0.2283, 0.9981, 0.352], ["Ti", 0.954, 0.1174, 0.5835], ["O", 0.9316, 0.502, 0.5819], ["O", 0.6357, 0.8469, 0.3316], ["O", 0.5869, 0.8752, 0.4803], ["H", 0.5086, 0.7216, 0.1968], ["H", 0.0816, 0.9482, 0.3192], ["H", 0.9297, 0.8429, 0.2972], ["H", 0.1021, 0.5914, 0.2513], ["H", 0.4373, 0.9026, 0.9165], ["H", 0.139, 0.3483, 0.8535], ["H", 0.6755, 0.2064, 0.8791], ["H", 0.4485, 0.5717, 0.9127]]}, "structure_after_r2scan": {"lattice_angstrom": [[11.0, 0.0, 0.0], [-5.5, 9.526, 0.0], [0.0, 0.0, 25.84]], "sites_fractional": [["Mo", 0.1203, 0.6377, 0.0602], ["S", 0.7868, 0.3044, 0.9997], ["S", 0.7872, 0.3047, 0.1207], ["Mo", 0.2867, 0.9714, 0.0605], ["S", 0.9537, 0.6379, 0.9998], ["S", 0.9537, 0.6376, 0.1207], ["Mo", 0.1198, 0.1375, 0.0605], ["S", 0.7874, 0.805, 0.9997], ["S", 0.7867, 0.8039, 0.1208], ["Mo", 0.2856, 0.4698, 0.0597], ["S", 0.9531, 0.1373, 0.9999], ["S", 0.9533, 0.1381, 0.1209], ["Mo", 0.454, 0.8062, 0.0604], ["S", 0.1196, 0.4708, 0.9994], ["S", 0.1202, 0.4708, 0.1205], ["Mo", 0.4533, 0.3047, 0.06], ["S", 0.1201, 0.9712, 1.0], ["S", 0.1198, 0.9708, 0.1209], ["Mo", 0.6211, 0.6377, 0.0599], ["S", 0.2852, 0.3025, 0.9998], ["S", 0.2869, 0.3046, 0.1206], ["Mo", 0.7867, 0.9711, 0.0606], ["S", 0.4539, 0.6398, 0.0004], ["S", 0.4526, 0.6364, 0.1193], ["Mo", 0.6205, 0.1381, 0.0604], ["S", 0.2868, 0.8052, 0.0001], ["S", 0.2867, 0.8046, 0.1209], ["Mo", 0.787, 0.4711, 0.0603], ["S", 0.4534, 0.1375, 0.9997], ["S", 0.4537, 0.1385, 0.1207], ["Mo", 0.9535, 0.8043, 0.0603], ["S", 0.6208, 0.471, 0.9996], ["S", 0.6202, 0.471, 0.1205], ["Mo", 0.9535, 0.3044, 0.0602], ["S", 0.6214, 0.9722, 0.0001], ["S", 0.6204, 0.972, 0.1211], ["O", 0.4977, 0.6393, 0.5289], ["Ti", 0.383, 0.9593, 0.3558], ["O", 0.4661, 0.8656, 0.893], ["Ti", 0.8514, 0.7623, 0.4406], ["La", 0.5459, 0.416, 0.3903], ["O", 0.6305, 0.274, 0.5453], ["Ti", 0.4112, 0.8761, 0.4695], ["O", 0.0141, 0.5098, 0.2577], ["O", 0.1272, 0.2883, 0.6302], ["O", 0.5588, 0.3161, 0.8428], ["Ti", 0.2796, 0.445, 0.3469], ["Ti", 0.9437, 0.1221, 0.819], ["O", 0.2084, 0.5835, 0.6091], ["O", 0.3175, 0.6693, 0.458], ["Ti", 0.6994, 0.6992, 0.6565], ["O", 0.2748, 0.9725, 0.6076], ["O", 0.504, 0.0657, 0.4814], ["Ti", 0.0296, 0.4276, 0.6061], ["O", 0.7566, 0.3305, 0.435], ["O", 0.0184, 0.0074, 0.8045], ["O", 0.0536, 0.2669, 0.8607], ["O", 0.3699, 0.2195, 0.5603], ["O", 0.8867, 0.818, 0.7031], ["O", 0.3898, 0.5348, 0.6914], ["O", 0.9857, 0.2583, 0.4498], ["Ti", 0.1928, 0.0431, 0.5577], ["O", 0.9625, 0.6192, 0.4742], ["O", 0.7951, 0.6088, 0.3988], ["Ti", 0.4749, 0.229, 0.5013], ["O", 0.6441, 0.8126, 0.6972], ["Ti", 0.66, 0.9643, 0.6369], ["O", 0.5535, 0.7845, 0.8034], ["Ti", 0.582, 0.9432, 0.8375], ["Ti", 0.0397, 0.5812, 0.705], ["O", 0.2222, 0.2494, 0.7423], ["O", 0.502, 0.9881, 0.7836], ["O", 0.8137, 0.8906, 0.4138], ["Ti", 0.7122, 0.2153, 0.3708], ["O", 0.413, 0.8418, 0.6421], ["O", 0.4366, 0.4744, 0.7923], ["Ti", 0.1387, 0.2667, 0.4686], ["O", 0.7326, 0.0801, 0.4046], ["O", 0.6339, 0.0764, 0.6871], ["O", 0.295, 0.4115, 0.4178], ["O", 0.1603, 0.0093, 0.7056], ["O", 0.8508, 0.0942, 0.6462], ["O", 0.0033, 0.9488, 0.3073], ["O", 0.3964, 0.1994, 0.4286], ["Ti", 0.6212, 0.8404, 0.403], ["La", 0.7602, 0.7844, 0.7829], ["Ti", 0.1903, 0.0805, 0.7707], ["O", 0.2822, 0.8051, 0.5303], ["O", 0.2689, 0.8776, 0.4288], ["Ti", 0.3864, 0.5635, 0.4691], ["Ti", 0.12, 0.7953, 0.4914], ["La", 0.9343, 0.0993, 0.3601], ["O", 0.2495, 0.0251, 0.4946], ["O", 0.5495, 0.6532, 0.4174], ["O", 0.0969, 0.3385, 0.3254], ["O", 0.1771, 0.6258, 0.7464], ["Ti", 0.7107, 0.4257, 0.7181], ["Ti", 0.8161, 0.211, 0.7077], ["O", 0.5293, 0.7643, 0.2293], ["O", 0.1005, 0.1422, 0.5293], ["O", 0.2515, 0.4188, 0.5127], ["La", 0.3647, 0.4723, 0.5969], ["Ti", 0.1819, 0.1871, 0.6717], ["O", 0.7106, 0.3787, 0.654], ["O", 0.0647, 0.0306, 0.6197], ["O", 0.1039, 0.7387, 0.6584], ["O", 0.3617, 0.2844, 0.6578], ["O", 0.3357, 0.0895, 0.8026], ["O", 0.8926, 0.5707, 0.7377], ["O", 0.6165, 0.037, 0.5841], ["O", 0.738, 0.2827, 0.7533], ["O", 0.649, 0.1486, 0.8496], ["O", 0.0385, 0.8696, 0.4406], ["O", 0.7793, 0.9903, 0.8439], ["Ti", 0.5349, 0.468, 0.8494], ["O", 0.5541, 0.4143, 0.4842], ["Ti", 0.4347, 0.4239, 0.7266], ["O", 0.8257, 0.9976, 0.5433], ["O", 0.0602, 0.8363, 0.5484], ["O", 0.8578, 0.7333, 0.6155], ["La", 0.4184, 0.7579, 0.7314], ["Ti", 0.2601, 0.7878, 0.6058], ["O", 0.8002, 0.414, 0.345], ["Ti", 0.9703, 0.4159, 0.3184], ["Ti", 0.0126, 0.8502, 0.6547], ["O", 0.5313, 0.1422, 0.3532], ["O", 0.8325, 0.2191, 0.3185], ["Ti", 0.5361, 0.1825, 0.7954], ["La", 0.7549, 0.526, 0.5558], ["O", 0.4714, 0.8764, 0.3951], ["Ti", 0.6681, 0.807, 0.5316], ["O", 0.3942, 0.3918, 0.3249], ["O", 0.6417, 0.5596, 0.7171], ["O", 0.6998, 0.6188, 0.8438], ["O", 0.4262, 0.4644, 0.9039], ["La", 0.5102, 0.1622, 0.6264], ["Ti", 0.8922, 0.5071, 0.4121], ["La", 0.7472, 0.1519, 0.5002], ["O", 0.5986, 0.5427, 0.6155], ["O", 0.965, 0.3911, 0.6778], ["O", 0.9499, 0.2744, 0.5601], ["Ti", 0.2227, 0.0435, 0.4197], ["O", 0.0445, 0.5233, 0.3777], ["O", 0.3514, 0.623, 0.321], ["O", 0.7712, 0.7301, 0.5055], ["O", 0.6495, 0.7999, 0.6034], ["O", 0.8988, 0.1539, 0.7541], ["O", 0.3953, 0.8895, 0.2951], ["O", 0.1236, 0.1356, 0.415], ["O", 0.5183, 0.2904, 0.7374], ["Ti", 0.4844, 0.7844, 0.2941], ["O", 0.2368, 0.9976, 0.3515], ["Ti", 0.9677, 0.1256, 0.5834], ["O", 0.9469, 0.5138, 0.5839], ["O", 0.6488, 0.8563, 0.3314], ["O", 0.5991, 0.8841, 0.4807], ["H", 0.4857, 0.694, 0.2026], ["H", 0.0944, 0.9582, 0.3186], ["H", 0.95, 0.8605, 0.2898], ["H", 0.0952, 0.5977, 0.2486], ["H", 0.4009, 0.8935, 0.9052], ["H", 0.1473, 0.3457, 0.8639], ["H", 0.6861, 0.2148, 0.8776], ["H", 0.4323, 0.5502, 0.9162]]}, "definitions": "The barrier for holes is the channel's valence edge less the insulator's, and that for electrons is the insulator's conduction edge less the channel's. By our own rule, the glass's valence edge passes over one filled level for every 20 anions, which in oxides usually puts it 0.2 to 0.7 eV under the highest, and with nitrogen can put it further. Its conduction edge passes over up to as many empty levels that are spread over fewer than ten atoms.", "run_times": ["r²SCAN and HSE06 on the channel in our DFT code, 2 runs (3 to 12 atoms): 8 to 30 s each on 16 vCPUs (AMD EPYC, Intel Xeon).", "melt, quench and vibrations of the glass with PET-MAD, 6 runs (116 atoms): 938 to 2,749 s each on 4 vCPUs (AMD EPYC, Intel Xeon).", "r²SCAN relaxation of the glass in our DFT code, 6 runs (116 atoms): 180 to 1,814 s each on 16 vCPUs (AMD EPYC, Intel Xeon).", "levels of the glass in our DFT code, once with HSE06 and twice with dielectric-dependent PBE0, 6 runs (116 atoms): 400 to 1,444 s each on 16 vCPUs (AMD EPYC, Intel Xeon).", "melt and quench of the film with PET-MAD, 16 runs (128 atoms): 2,041 to 2,748 s each on 4 vCPUs (AMD EPYC).", "relaxation of the sheet on the film with PET-MAD and D3, 16 runs (164 atoms): 357 to 690 s each on 4 vCPUs (AMD EPYC).", "r²SCAN+rVV10 relaxation of the stack in our DFT code, 15 runs (164 atoms): 71 to 168 s each on 16 vCPUs (AMD EPYC, Intel Xeon).", "r²SCAN+rVV10 relaxation of the stack in our DFT code, with no result as it stopped with an error, 2 runs: 251 to 254 s each on 16 vCPUs (AMD EPYC)."]}